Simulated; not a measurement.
{"formula": "Ca2SiS4", "space_group": "Pnma", "property": "electric field gradients and quadrupole couplings", "method": {"name": "r²SCAN", "program": "dft", "known_error": "In our tests on 74 crystals, 83 quadrupole couplings of various elements lay typically 10% from the measured ones, and within 25% four times in five, though small ones can be far off."}, "notes": ["The gradients are for atoms at rest. Vzz is the tensor's principal value of largest size. A coupling is the size of eQVzz/h, for the isotope's tabulated quadrupole moment Q (Stone, IAEA, INDC(NDS)-0833, 2021). A site's number counts its element's sites in the structure's order.", "The remaining notes are on the crystal's structure and ground state.", "The gap in r²SCAN is typically 20 to 30% too narrow, by our tests."], "caution": "The crystal's structure or ground state is in some doubt; see the notes after the results.", "structure": {"cell": {"a": 13.585, "b": 8.19, "c": 6.218}, "sites": [["Ca", "4a", 0, 0, 0], ["Ca", "4c", 0.227, 0.25, 0.4828], ["Si", "4c", 0.4067, 0.25, 0.9055], ["S", "4c", 0.0532, 0.25, 0.7223], ["S", "4c", 0.4074, 0.25, 0.2455], ["S", "8d", 0.167, 0.5438, 0.2688]], "relaxed_in": "r²SCAN", "starting_structure": "a calculated one from the Materials Project"}, "values": {"sites": {"Ca1": {"Vzz_1e21_V_per_m2": -1.94, "asymmetry": 0.33, "isotope": "43Ca", "quadrupole_coupling_size_MHz": 1.91, "highest_NQR_line_MHz": 0.406}, "Ca2": {"Vzz_1e21_V_per_m2": 1.36, "asymmetry": 0.07, "isotope": "43Ca", "quadrupole_coupling_size_MHz": 1.34, "highest_NQR_line_MHz": 0.287}, "Si": {"Vzz_1e21_V_per_m2": -0.64, "asymmetry": 0.39}, "S1": {"Vzz_1e21_V_per_m2": 11.1, "asymmetry": 0.17, "Vzz_axis": "towards a neighbouring Si", "isotope": "33S", "quadrupole_coupling_size_MHz": 18.6, "highest_NQR_line_MHz": 9.32}, "S2": {"Vzz_1e21_V_per_m2": 11.6, "asymmetry": 0.12, "Vzz_axis": "along c (towards a neighbouring Si)", "isotope": "33S", "quadrupole_coupling_size_MHz": 19.5, "highest_NQR_line_MHz": 9.78}, "S3": {"Vzz_1e21_V_per_m2": 11.0, "asymmetry": 0.06, "Vzz_axis": "towards a neighbouring Si", "isotope": "33S", "quadrupole_coupling_size_MHz": 18.4, "highest_NQR_line_MHz": 9.22}}}, "ground_state": {"method": "r²SCAN", "program": "dft", "energy_above_hull_meV_per_atom": 0, "magnetic_order": "none"}, "notes_on_the_results": {"notes": ["By Löwdin's projections, S1's p orbital along the axis of Vzz holds 1.39 electrons, and the two across it 1.72 each on average; S2's p orbital along the axis of Vzz holds 1.37 electrons, and the two across it 1.74 each on average; S3's p orbital along the axis of Vzz holds 1.39 electrons, and the two across it 1.72 each on average. These counts move charge from anions to cations, so they compare only between sites with like neighbours, and to about 0.03 electron. In our tests such counts followed large changes of a gradient, but not always those of about 10%.", "The remaining notes are on the crystal's structure and ground state.", "Learned potentials relaxed some other structures of this formula and put them higher, and DFT didn't calculate them, so one may still be lower."]}, "run_times": {"this_property": ["r²SCAN single point with electric field gradients (28 atoms, 60 k-points): 13 s on 16 vCPUs (AMD EPYC).", "r²SCAN single point (28 atoms, 60 k-points): 14 s on 16 vCPUs (AMD EPYC).", "Together these used 7.2 vCPU-minutes."]}}